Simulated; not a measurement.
{"material": "amorphous Si₄₅Mg₄₄Ta₆La₅ oxide", "family": "silicate, aluminate and oxynitride glasses", "design": {"Al": 0, "Mg": 44, "Sr": 0, "La": 5, "Y": 0, "Sc": 0, "Ta": 6, "Ti": 0, "nitrogen": 0}, "nominal_atomic_percent": {"Si": 17.54, "Mg": 17.15, "Ta": 2.34, "La": 1.95, "O": 61.01}, "method": "A learned potential (a NEP fitted to r²SCAN) cooled 16 melts of about 401 atoms from 3820 K at 7 K/ps in LAMMPS. Anions were kept from pairing in the melts, and any percentage of N in the name is of the anions. The densities and neighbours are the potential's, at 300 K, over the 16 that stayed amorphous. The mean coordination counts the anions around a cation, which lie within 3.2 Å of La, 2.7 Å of Mg, 2.1 Å of Si and 2.6 Å of Ta. The neighbours are counted in the same way. The rest are means over small cells, which the potential quenched faster. r²SCAN in the DFT code relaxed the atoms without spin, in a cell whose volume the potential had set, and HSE06 was run on the result. A gap lies between a cell's highest filled and lowest empty levels at Γ, so tail and defect states count. The formation energy is from the elements' crystals and O₂ and N₂ molecules, with no correction. The quench is many orders of magnitude faster than any real melt's, and the glass has no hydrogen or pores, so a deposited film may be denser or lighter. This composition may crystallise or unmix when it is really melted.", "check_against_measurements": {"summary": "This method's density was compared with 56 measurements on bulk silicate, aluminate and oxynitride glasses, of which 23 were new after the potential's last refit. It was 4% low on average and 11% low at worst, in the only glass with Ta, and a change between two glasses was off by 3.7% (root mean square). Only one glass had Ti, and every one with nitrogen also had Mg, Sr, Sc, Y or La. The number density is the same quantity over the known mean mass, so it has the same errors. No deposited film was compared, and nor was any gap, formation energy or coordination number.", "properties": {"density": {"bar": "met", "least_change_taken_as_resolved": "8%"}, "number density": {"bar": "met", "least_change_taken_as_resolved": "8%"}}}, "density_g_per_cm3": {"mean": 3.304, "standard_error": 0.013}, "atoms_per_nm3": {"mean": 77.084, "standard_error": 0.166}, "mean_coordination": {"mean": 4.625, "standard_error": 0.011}, "formation_energy_ev_per_atom": {"mean": -2.984, "standard_error": 0.008}, "r2scan_gap_ev": {"mean": 4.228, "standard_error": 0.087}, "hse06_gap_ev": {"mean": 5.387, "standard_error": 0.091}, "each_glass_density_g_per_cm3": [3.322, 3.388, 3.233, 3.309, 3.277, 3.309, 3.363, 3.217, 3.353, 3.294, 3.318, 3.351, 3.244, 3.353, 3.242, 3.295], "neighbours": {"La": {"O": {"number": 7.432, "distance_angstrom": 2.587}}, "Mg": {"O": {"number": 4.814, "distance_angstrom": 2.083}}, "Si": {"O": {"number": 4.003, "distance_angstrom": 1.635}}, "Ta": {"O": {"number": 5.563, "distance_angstrom": 1.993}}}, "small_cells": {"asked": 6, "relaxed": 6, "with_hse06": 6, "whose_relaxation_ended_early": 0, "with_crystalline_order": 0}, "run_times": ["a learned potential's quench at 7 K/ps in LAMMPS, 4 melts to a run, 4 runs (400 to 403 atoms): 3,903 to 4,149 s each on 4 vCPUs (AMD EPYC).", "a learned potential's quench of 6 small cells in LAMMPS (82 atoms): 211 s on 4 vCPUs (AMD EPYC).", "r²SCAN relaxation, 6 runs (79 to 82 atoms): 34 to 88 s each on 16 vCPUs (Intel Xeon).", "r²SCAN single point, 6 runs (79 to 82 atoms): 7 to 18 s each on 16 vCPUs (Intel Xeon).", "HSE06 single point, 6 runs (79 to 82 atoms): 14 to 26 s each on 16 vCPUs (AMD EPYC, Intel Xeon)."]}